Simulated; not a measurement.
{"formula": "CsRbGeSeS2", "space_group": "C2/m", "property": "electric field gradients and quadrupole couplings", "method": {"name": "r²SCAN+rVV10", "program": "dft", "known_error": "In our tests on 74 crystals, 83 quadrupole couplings of various elements lay typically 10% from the measured ones, and within 25% four times in five, though small ones can be far off."}, "notes": ["The gradients are for atoms at rest. Vzz is the tensor's principal value of largest size. A coupling is the size of eQVzz/h, for the isotope's tabulated quadrupole moment Q (Stone, IAEA, INDC(NDS)-0833, 2021). A site's number counts its element's sites in the structure's order.", "The remaining notes are on the crystal's structure and ground state.", "The gap in r²SCAN+rVV10 is typically 20 to 30% too narrow, by our tests."], "values": {"sites": {"Cs": {"Vzz_1e21_V_per_m2": 5.71, "asymmetry": 0.63, "isotope": "133Cs", "quadrupole_coupling_size_MHz": 0.474, "highest_NQR_line_MHz": 0.097}, "Rb": {"Vzz_1e21_V_per_m2": 2.77, "asymmetry": 0.67, "Vzz_axis": "at 55° to its shortest bond (to S)", "isotope": "87Rb", "quadrupole_coupling_size_MHz": 8.96, "highest_NQR_line_MHz": 4.8}, "Ge": {"Vzz_1e21_V_per_m2": -8.89, "asymmetry": 0.79, "isotope": "73Ge", "quadrupole_coupling_size_MHz": 42.2, "highest_NQR_line_MHz": 6.66}, "Se": {"Vzz_1e21_V_per_m2": 39.2, "asymmetry": 0.09}, "S1": {"Vzz_1e21_V_per_m2": -14.5, "asymmetry": 0.53, "isotope": "33S", "quadrupole_coupling_size_MHz": 24.3, "highest_NQR_line_MHz": 12.7}, "S2": {"Vzz_1e21_V_per_m2": 16.9, "asymmetry": 0.17, "isotope": "33S", "quadrupole_coupling_size_MHz": 28.3, "highest_NQR_line_MHz": 14.2}}}, "structure": {"cell": {"a": 13.922, "b": 7.115, "c": 10.045, "beta": 127.04}, "sites": [["Cs", "4i", 0.196, 0, 0.8115], ["Rb", "4i", 0.4148, 0, 0.6483], ["Ge", "4i", 0.1185, 0, 0.1856], ["Se", "4i", 0.3051, 0, 0.2431], ["S", "4g", 0, 0.2363, 0], ["S", "4i", 0.1149, 0, 0.3969]], "relaxed_in": "r²SCAN+rVV10", "starting_structure": "a calculated one from the Open Quantum Materials Database"}, "ground_state": {"method": "r²SCAN+rVV10", "program": "dft", "energy_above_hull_meV_per_atom": 6, "magnetic_order": "none"}, "run_times": {"this_property": ["r²SCAN+rVV10 single point with electric field gradients (12 atoms, 108 k-points): 14 s on 16 vCPUs (Intel Xeon)."]}}